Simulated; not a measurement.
{"subject": "α-Ga₂O₃ with F on 4.17% of the O sites (2.6×10²¹ cm⁻³)", "series": ["Dopants on 4.17% of the O sites of α-Ga₂O₃ (2.6×10²¹ cm⁻³)", "F on O in α-Ga₂O₃"], "host": {"name": "α-Ga₂O₃", "space_group": "R-3c", "conventional_vectors_ang": {"a": [4.986, 0.0, 0.0], "b": [-2.493, 4.318, 0.0], "c": [0.0, 0.0, 13.444]}, "about": "Its lattice was relaxed beforehand in our DFT code, with r²SCAN.", "conduction_edge_at": "Γ", "valence_edge_at": "0.45 of the way from Γ to X"}, "cell": {"about": "One neutral dopant in a periodic cell with the undoped lattice, so the dopants form an ordered array, all of them substitutional, with no pairs, clusters or compensating defects. It doesn't show whether so much can be dissolved, or how much of it would be active in a real sample. In particular, one neutral dopant can't form a negative DX centre by taking another's electron.", "formula": "Ga16O23F", "nearest_dopants_apart_ang": 7.3, "vectors_ang": [[0.0, -5.757, -4.481], [-4.986, -2.878, 4.481], [-4.986, 2.878, -4.481]]}, "structure": {"method": "r²SCAN in VASP 6.6.1 (our patched build), on a k-mesh of 4×4×4, shifted off Γ, with our own optimiser. PBEsol first relaxed 6 starts with no symmetry in a cell of 80 atoms: the dopant on its site, with its neighbours moved out or in, with a bond broken in either of two ways, and shaken. r²SCAN then relaxed the lowest few there, each with the symmetry that it nearly had, and the best once more with no symmetry and a bond stretched. The lowest, and up to three others that might be lower at this concentration, were then relaxed in this cell. A form with less symmetry is taken only if it's lower by about 0.03 eV. In r²SCAN, a dopant whose valence differs from the replaced atom's began with a moment, and unless one is given lost it, or was lower without it. A hybrid's own relaxation, which wasn't run, might trap a carrier that this leaves free.", "site": "O site, beside 4 Ga", "point_group": "2", "keeps_the_site's_symmetry": true, "dopant's_move_ang": 0.13, "bonds_ang": ["Ga 2.008", "Ga 2.008", "Ga 2.264", "Ga 2.264"], "the_replaced_atom's_bonds_ang": ["Ga 1.927", "Ga 1.927", "Ga 2.071", "Ga 2.071"], "atoms_near_the_dopant_ang": ["F 0.000 0.000 0.000", "Ga 0.911 -1.539 0.913", "Ga 0.911 1.539 -0.913", "Ga -1.708 0.000 -1.486", "Ga -1.708 0.000 1.486", "O -2.346 -1.275 0.004", "O -2.346 1.275 -0.004", "O -0.653 1.418 -2.215", "O -0.653 -1.418 2.215", "O 1.618 0.157 -2.246", "O 1.618 -0.157 2.246", "O -0.865 -1.552 -2.214", "O -0.865 1.552 2.213", "O 2.585 -1.317 0.017", "O 2.585 1.317 -0.017", "O 0.107 -3.010 -0.006", "O 0.108 3.010 0.006", "Ga -1.620 -2.874 -0.819", "Ga -1.620 2.874 0.819", "Ga 0.863 -1.430 -3.051", "Ga 0.863 1.429 3.051", "Ga 3.357 0.000 -1.422", "Ga 3.357 0.000 1.422"]}, "lattice_strain": {"method": "r²SCAN in VASP 6.6.1 (our patched build): the doped cell's stress, less the undoped cell's and corrected for the plane waves' cutoff and the forces left on its atoms, over the host's stiffness. This is the strain that would free the cell, to first order, averaged over the dopant's orientations. It includes the free carriers' own effect. The bands below are at the undoped lattice, and the gap's further change is the undoped host's under this strain, in r²SCAN.", "known_error": "Against measured lattices, for 17 dopants in Si, Ge, diamond, GaAs, GaSb and two oxides, the median error in the strain over the dopants' density was 0.25 Å³, or 9%, with every sign right, which passed our check. In those oxides, Nb's in SrTiO₃ was 1% too large, and Sn's in In₂O₃ 37% too small. It has no layered host.", "mean_linear_strain_percent": 0.685, "by_axis_percent": {"across c": 0.718, "along c": 0.619}, "linear_strain_over_the_dopants'_density_ang3": 2.64, "gap's_further_change_eV": -0.231}, "bands": {"method": "Each method is a self-consistent run in VASP 6.6.1 (our patched build) on the structure above, with a Gaussian smearing of 0.08 eV and no spin–orbit coupling. Our own script unfolds its orbitals by projecting them on the host's Bloch states. A doped cell's band edge is where most of the weight of the host's edge state has gone, so the dopant's own states may lie in the gap beyond it. Where the dopant splits degenerate states, an edge or valley is the mean of those that fold onto one k-point of the cell. Changes are from the same cell with no dopant, and an edge's own shift is against the mean potential at the cores of the host's atoms beyond the dopant's neighbours. A share on an atom is that of the weight within all the atoms' spheres. Carriers count as free where over half of their orbital (or 35%, if that gives a whole number of them) lies on the host's few states nearest the edge, or nearly all on its nearest dozen, and the edge itself holds some. Two filled orbitals that share one such state evenly count as one. The plane waves reach 430 eV, with the PAW files F, Ga_d_GW and O_GW. The undoped host's Fermi surface for that many carriers comes from fine k-meshes of its primitive cell, in the same method, at 0 K, and gives the rigid bands' values. The unfolded band's shift and slope at one pair of k-points then give the values with the dopant, and those with the same carriers in a uniform background in its place. Those points lie away from the array's Bragg planes, on HSE06's surface for the nearest of 0.5, 1, 2 or 3 carriers in the cell. An ordered array also slows an orbital just by mixing in the host's states that it folds nearby, as a random alloy wouldn't. So the slope is divided by that which the same mixture of up to 14 of the nearest would have in the rigid bands. The Fermi level and the edges keep the array's repulsion between those states, except among nearly level ones, whose mean is taken. The optical mass is ne²/ε₀ωp², with ωp unscreened, so a measured plasma edge lies lower by about √ε∞. It has no enhancement by phonons. None of these functionals has the carriers' dynamical screening, which narrows a real doped crystal's gap, and only the hybrid has part of their exchange. The array folds host states near the conduction edge onto each other, and the dopant's self-consistent potential mixes them. The scattering potential is the root-mean-square matrix element between those that first become nearly level, about 1.91 eV from the edge and 0.86 Å⁻¹ apart, times the cell's volume. Where a second band is nearly level at the same wavevector, the mean includes the element with it too, which may be zero by symmetry. In the Born approximation the rate of scattering between them goes as its square. It isn't a mobility, and says nothing of scattering between other states. It's left out where the dopant mixes them strongly with further levels.", "known_error": "The masses missed our check against measured plasma energies: for 10 pairs of host and dopant, HSE06's median error was 32%, and the meta-GGAs' 19 to 34%. In HSE06, Mo in In₂O₃ got no mass, and counts as a miss. P in Ge was within 1%, Sn in In₂O₃ about 10% too light, C in GaAs 45% too heavy, and Nb in SrTiO₃ 65% too light. Two labs' masses for Al in ZnO themselves differ by a factor of 1.8. The rise of the absorption edge, or of the Fermi level over the valence edge, missed our check: for 10 donors in oxides and GaN, HSE06's was always above the measured one, by a median of 0.24 eV, or 82%, and the meta-GGAs' by 0.23 to 0.29 eV. It had the right order in 39 of the 41 pairs of one lab's samples that differ by over 0.05 eV. The gap's narrowing by carriers missed our check: for Si in β-Ga₂O₃ and Zn in GaAs, HSE06 gave only about 12% of that inferred from measurements, and the meta-GGAs about 5%. In our tests on F in ZnO and Al in Si, a cutoff of 620 eV with finer grids moved the meta-GGAs' change of gap, Fermi level and mass by at most 1%. For Al in 54 atoms of Si, a finer k-mesh moved HSE06's by 3%, 1% and under 1%. The array's shape matters. For 147 dopants in two shapes of cell, scaled to one concentration, r²SCAN's change of gap differed by a median of 0.012 eV (28% of it), and for one in ten by over 0.04 eV, or more than its own size. Between two shapes of cell, for 120 donors and acceptors in r²SCAN, the dopant's effect on the Fermi level differed by a median of 0.006 eV (2% of its depth), and for one in ten by over 0.04 eV (9%). Its effect on the mass differed by under 4% of the mass for nine in ten. ", "HSE06, a screened hybrid": {"k_mesh": "3×3×3, through Γ", "spin": "It was run without spin.", "outcome": "Each dopant gives 1 free electron to the host's conduction band, or 2.6×10²¹ cm⁻³.", "undoped_gap_eV": 4.616, "gap_change_eV": -0.331, "conduction_edge": {"shift_eV": -0.415, "weight_kept_percent": 99, "on_the_dopant_percent": 1.1}, "valence_edge": {"shift_eV": -0.084, "weight_kept_percent": 91, "on_the_dopant_percent": 0.2}, "free_electrons": {"with_the_dopant": {"fermi_level_above_the_conduction_edge_eV": 1.908, "fermi_level_above_the_valence_edge_eV": 6.192, "optical_mass_in_electron_masses": 0.492, "unscreened_plasma_energy_eV": 2.7}, "undoped_in_a_uniform_background": {"gap_change_eV": -0.249, "fermi_level_above_the_conduction_edge_eV": 1.926, "optical_mass_in_electron_masses": 0.491, "unscreened_plasma_energy_eV": 2.7}, "undoped_with_rigid_bands": {"fermi_level_above_the_conduction_edge_eV": 1.841, "optical_mass_in_electron_masses": 0.512, "optical_mass_by_axis": {"across c": 0.501, "along c": 0.538}, "unscreened_plasma_energy_eV": 2.64, "states_at_the_fermi_level_per_eV_cm3": 2.9e+21}}, "band_at_the_fermi_surface": {"slope_over_the_undoped_band's": 1.04, "with_only_the_seven_nearest_put_down_to_the_array": 1.04, "with_the_array's_own_slowing": 1.03, "weight_kept_percent": 97, "on_the_dopant_percent": 1.5, "mostly_in_its_shell": "s", "on_the_replaced_atom_when_undoped_percent": 2.0}, "scattering_potential_for_electrons_eV_ang3": 19.0}, "r²SCAN, a meta-GGA": {"k_mesh": "6×6×6, shifted off Γ", "spin": "It was run without spin.", "outcome": "Each dopant gives 1 free electron to the host's conduction band, or 2.6×10²¹ cm⁻³.", "undoped_gap_eV": 3.513, "gap_change_eV": -0.122, "conduction_edge": {"shift_eV": -0.2, "weight_kept_percent": 99, "on_the_dopant_percent": 1.0}, "valence_edge": {"shift_eV": -0.078, "weight_kept_percent": 91, "on_the_dopant_percent": 0.2}, "free_electrons": {"with_the_dopant": {"fermi_level_above_the_conduction_edge_eV": 1.796, "fermi_level_above_the_valence_edge_eV": 5.187, "optical_mass_in_electron_masses": 0.537, "unscreened_plasma_energy_eV": 2.58}, "undoped_in_a_uniform_background": {"gap_change_eV": -0.038, "fermi_level_above_the_conduction_edge_eV": 1.813, "optical_mass_in_electron_masses": 0.536, "unscreened_plasma_energy_eV": 2.58}, "undoped_with_rigid_bands": {"fermi_level_above_the_conduction_edge_eV": 1.804, "optical_mass_in_electron_masses": 0.537, "optical_mass_by_axis": {"across c": 0.525, "along c": 0.562}, "unscreened_plasma_energy_eV": 2.58, "states_at_the_fermi_level_per_eV_cm3": 3e+21}, "rigid_bands'_change_with_spin_orbit_coupling": {"fermi_level's_depth_eV": 0.0, "optical_mass_percent": 0}}, "band_at_the_fermi_surface": {"slope_over_the_undoped_band's": 1.0, "with_only_the_seven_nearest_put_down_to_the_array": 0.99, "with_the_array's_own_slowing": 0.99, "weight_kept_percent": 97, "on_the_dopant_percent": 1.5, "mostly_in_its_shell": "s", "on_the_replaced_atom_when_undoped_percent": 2.1}, "scattering_potential_for_electrons_eV_ang3": 16.0}, "TASK, a meta-GGA made for band gaps": {"k_mesh": "6×6×6, shifted off Γ", "spin": "It was run without spin.", "outcome": "Each dopant gives 1 free electron to the host's conduction band, or 2.6×10²¹ cm⁻³.", "undoped_gap_eV": 4.581, "gap_change_eV": -0.15, "conduction_edge": {"shift_eV": -0.231, "weight_kept_percent": 99, "on_the_dopant_percent": 1.0}, "valence_edge": {"shift_eV": -0.081, "weight_kept_percent": 90, "on_the_dopant_percent": 0.2}, "free_electrons": {"with_the_dopant": {"fermi_level_above_the_conduction_edge_eV": 1.721, "fermi_level_above_the_valence_edge_eV": 6.152, "optical_mass_in_electron_masses": 0.537, "unscreened_plasma_energy_eV": 2.58}, "undoped_in_a_uniform_background": {"gap_change_eV": -0.072, "fermi_level_above_the_conduction_edge_eV": 1.74, "optical_mass_in_electron_masses": 0.536, "unscreened_plasma_energy_eV": 2.58}, "undoped_with_rigid_bands": {"fermi_level_above_the_conduction_edge_eV": 1.726, "optical_mass_in_electron_masses": 0.539, "optical_mass_by_axis": {"across c": 0.526, "along c": 0.567}, "unscreened_plasma_energy_eV": 2.58, "states_at_the_fermi_level_per_eV_cm3": 3.1e+21}}, "band_at_the_fermi_surface": {"slope_over_the_undoped_band's": 1.0, "with_only_the_seven_nearest_put_down_to_the_array": 1.0, "with_the_array's_own_slowing": 0.99, "weight_kept_percent": 98, "on_the_dopant_percent": 1.3, "mostly_in_its_shell": "s", "on_the_replaced_atom_when_undoped_percent": 2.0}, "scattering_potential_for_electrons_eV_ang3": 17.0}, "LAK, a meta-GGA made for gaps and bonding": {"k_mesh": "6×6×6, shifted off Γ", "spin": "It was run without spin.", "outcome": "Each dopant gives 1 free electron to the host's conduction band, or 2.6×10²¹ cm⁻³.", "undoped_gap_eV": 3.833, "gap_change_eV": -0.13, "conduction_edge": {"shift_eV": -0.206, "weight_kept_percent": 99, "on_the_dopant_percent": 1.0}, "valence_edge": {"shift_eV": -0.076, "weight_kept_percent": 91, "on_the_dopant_percent": 0.2}, "free_electrons": {"with_the_dopant": {"fermi_level_above_the_conduction_edge_eV": 1.774, "fermi_level_above_the_valence_edge_eV": 5.477, "optical_mass_in_electron_masses": 0.533, "unscreened_plasma_energy_eV": 2.59}, "undoped_in_a_uniform_background": {"gap_change_eV": -0.03, "fermi_level_above_the_conduction_edge_eV": 1.792, "optical_mass_in_electron_masses": 0.532, "unscreened_plasma_energy_eV": 2.59}, "undoped_with_rigid_bands": {"fermi_level_above_the_conduction_edge_eV": 1.784, "optical_mass_in_electron_masses": 0.533, "optical_mass_by_axis": {"across c": 0.521, "along c": 0.558}, "unscreened_plasma_energy_eV": 2.59, "states_at_the_fermi_level_per_eV_cm3": 3e+21}}, "band_at_the_fermi_surface": {"slope_over_the_undoped_band's": 1.0, "with_only_the_seven_nearest_put_down_to_the_array": 0.99, "with_the_array's_own_slowing": 0.99, "weight_kept_percent": 97, "on_the_dopant_percent": 1.5, "mostly_in_its_shell": "s", "on_the_replaced_atom_when_undoped_percent": 2.0}, "scattering_potential_for_electrons_eV_ang3": 18.0}, "agreement": "The methods agree on the number of free carriers. At the undoped lattice the gap narrows in HSE06, r²SCAN, TASK and LAK. Against the rigid bands', the optical mass changes by no more than 8% in HSE06, r²SCAN, TASK and LAK."}, "run_times": ["PBEsol relaxation of a doped cell in VASP, 6 runs (80 atoms): 452 to 898 s each on 8 vCPUs (AMD EPYC, Intel Xeon).", "r²SCAN relaxation of a doped cell in VASP, 2 runs (80 atoms): 2,772 to 4,928 s each on 32 vCPUs (AMD EPYC).", "r²SCAN relaxation of a doped cell in VASP (40 atoms): 1,441 s on 16 vCPUs (AMD EPYC).", "r²SCAN bands of the doped cell in VASP (40 atoms): 1,723 s on 32 vCPUs (Intel Xeon).", "r²SCAN stress of the doped cell in VASP (40 atoms): 1,058 s on 32 vCPUs (AMD EPYC).", "r²SCAN stress of the undoped cell in VASP (40 atoms): 767 s on 16 vCPUs (AMD EPYC).", "r²SCAN bands of the undoped cell in VASP (40 atoms): 551 s on 16 vCPUs (Intel Xeon).", "r²SCAN bands of the undoped cell with carriers in a uniform background in VASP (40 atoms): 601 s on 16 vCPUs (AMD EPYC).", "TASK bands of the doped cell in VASP (40 atoms): 1,052 s on 32 vCPUs (AMD EPYC).", "TASK bands of the undoped cell in VASP (40 atoms): 724 s on 16 vCPUs (AMD EPYC).", "TASK bands of the undoped cell with carriers in a uniform background in VASP (40 atoms): 618 s on 16 vCPUs (AMD EPYC).", "LAK bands of the doped cell in VASP (40 atoms): 1,420 s on 32 vCPUs (AMD EPYC).", "LAK bands of the undoped cell in VASP (40 atoms): 763 s on 16 vCPUs (AMD EPYC).", "LAK bands of the undoped cell with carriers in a uniform background in VASP (40 atoms): 635 s on 16 vCPUs (AMD EPYC).", "HSE06 bands of the doped cell in VASP (40 atoms): 4,819 s on 32 vCPUs (Intel Xeon).", "HSE06 bands of the undoped cell in VASP (40 atoms): 5,121 s on 32 vCPUs (AMD EPYC).", "HSE06 bands of the undoped cell with carriers in a uniform background in VASP (40 atoms): 4,682 s on 32 vCPUs (AMD EPYC)."]}